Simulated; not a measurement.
{"formula": "Mg30CoMnO32", "space_group": "P4/mmm", "property": "orbital make-up of the electronic states", "method": {"name": "r²SCAN+U (U = 2.3 eV on Co and 1.7 eV on Mn), with Löwdin's projections of the states", "program": "our DFT code", "known_error": "In our tests on eleven compounds of Cr to Ni, VASP's U, which acts on other orbitals than our DFT code's, gave the d states 1 to 9 points more of the valence edge, in one made the lowest empty state another band's, and moved the d states' centre up by up to 0.4 eV and the anion's p down by up to 0.6 in the five where those were compared, while another choice of orbitals often changes a share by 10 to 60% of itself."}, "notes": ["Our DFT code projects the states on free atoms' orbitals, made orthogonal by Löwdin's method, and our own script averages over energy, so counts and shares are approximate.", "A shell's centre is the mean energy of the middle 80% of its filled states, over all its element's atoms, and its marks are the means around their 10% and 90% points. Its count includes its share of the bonds, so a formally empty shell has one too.", "What a shell has below the lowest energy that is counted, as in the 2s bands of N, O and F, is left out, so its count can be short.", "Energies are from the valence-band top, and states are counted down to −12 eV. A shell may have gaps between its marks, so its centre is a mean and needn't be a level. Weight in a distant band can pull a mark far out, and the centre too.", "The U lowers the filled states of the shell that it acts on and raises the empty ones, so these figures depend on its size.", "The shares of the highest filled and the lowest empty state are means over any states that are degenerate with them. Those within 0.3 eV can differ, since a flatter band nearby can outweigh that state.", "The rest of the states lies in shells that aren't named, such as most elements' outer s, or in no orbital, as between the atoms. Most metals' empty p shells aren't projected on, so their neighbours' counts and shares take in part of that weight.", "The remaining notes are on the crystal's structure and ground state.", "In our tests on oxides, the gap in r²SCAN with a U missed measured ones by 0.5 eV on average, and was about as often too wide as too narrow.", "r²SCAN+U can choose the wrong magnetic order, or give one to a crystal that really has none."], "caution": "The crystal's structure or ground state is in some doubt; see the notes after the results.", "values": {"filled_shells": {"Co 3d": {"electrons_per_atom": 7.2, "centre_eV": -3.31, "lower_mark_eV": -6.1, "upper_mark_eV": -1.1}, "Mn 3d": {"electrons_per_atom": 5.2, "centre_eV": -2.51, "lower_mark_eV": -5.5, "upper_mark_eV": -0.1}, "O 2p": {"electrons_per_atom": 5.5, "centre_eV": -3.74, "lower_mark_eV": -5.7, "upper_mark_eV": -2.4}}, "shares_within_0.3_eV_of_the_valence_band_top_percent": {"Mn 3d": 53, "O 2p": 39, "Co 3d": 3, "the rest": 4}, "shares_within_0.3_eV_of_the_conduction_band_bottom_percent": {"Co 3d": 93, "O 2p": 5, "the rest": 2}, "shares_of_the_highest_filled_state_percent": {"Mn 3d": 54, "O 2p": 42, "the rest": 4}, "shares_of_the_lowest_empty_state_percent": {"Co 3d": 93, "O 2p": 4, "the rest": 2}, "other_spins_edge_below_the_valence_band_top_eV": 1.1, "other_spins_edge_above_the_conduction_band_bottom_eV": 1.08, "top_and_bottom_have_opposite_spins": false}, "structure": {"cell": {"a": 8.432, "c": 8.429}, "sites": [["Mg", "1a", 0, 0, 0], ["Mg", "1b", 0, 0, 0.5], ["Mg", "2e", 0, 0.5, 0.5], ["Mg", "2f", 0, 0.5, 0], ["Mg", "4j", 0.2502, 0.2502, 0], ["Mg", "4k", 0.2491, 0.2491, 0.5], ["Mg", "8s", 0.25, 0, 0.2498], ["Mg", "8t", 0.2489, 0.5, 0.2489], ["Co", "1c", 0.5, 0.5, 0], ["Mn", "1d", 0.5, 0.5, 0.5], ["O", "2g", 0, 0, 0.2499], ["O", "2h", 0.5, 0.5, 0.2461], ["O", "4i", 0, 0.5, 0.2494], ["O", "4l", 0.2495, 0, 0], ["O", "4m", 0.2491, 0, 0.5], ["O", "4n", 0.2459, 0.5, 0], ["O", "4o", 0.2436, 0.5, 0.5], ["O", "8r", 0.2504, 0.2504, 0.25]], "relaxed_in": "r²SCAN+U (U = 2.3 eV on Co and 1.7 eV on Mn)", "starting_structure": "a calculated one from the Materials Project"}, "ground_state": {"method": "r²SCAN+U", "program": "our DFT code", "energy_above_hull_meV_per_atom": 4, "magnetic_order": "ferrimagnetic", "kind_of_order_is_decided_in_this_method": false}, "notes_on_the_results": {"notes": ["The remaining notes are on the crystal's structure and ground state.", "The lowest calculated mixture of competing phases rests on the fitted energy of Co, with which that metal's compounds are usually off by 0.1 eV for each of its atoms, and seldom by over 0.3. Alloys and other metal-rich compounds of Co are left out in r²SCAN+U, and one of them might lower the mixture.", "The magnetic order is undecided, since the lowest states are too close to rank with confidence.", "The electrons with a U may settle in several states, and this is the lowest that a search found in this cell."]}, "run_times": {"this_property": ["Our DFT code, r²SCAN+U single point with density of states (64 atoms, 3×3×3 k-mesh, 7×7×7 k-mesh for the density of states, spin-polarised): 11 min on 16 vCPUs (Intel Xeon)."]}}